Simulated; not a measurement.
{"formula": "TlHPO3", "space_group": "P2_1/c", "property": "lattice thermal conductivity", "of": {"temperature_K": 300}, "method": {"name": "the phonons' Boltzmann equation with three-phonon, four-phonon and isotope scattering, and wave-like tunnelling between branches, on forces from r²SCAN", "program": "The DFT code, phono3py 4.13 and FourPhonon 1.3, with our own scripts for the force constants", "known_error": "In our tests near 300 K, some in PBEsol, crystals that were too anharmonic for this method or had imaginary modes came out at 0.3 to 4 times the measured value."}, "notes": ["The crystal is taken as perfectly ordered, and any mixing of its elements on one kind of site, as in a solid solution, would usually lower the conductivity, and greatly if their masses differ widely.", "Wavevectors q are in the reciprocal axes of the conventional cell.", "The vibrations are calculated without spin–orbit coupling, which can shift them with such heavy atoms.", "The remaining notes are on the crystal's structure and ground state.", "The gap in r²SCAN is typically 20 to 30% too narrow, by our tests.", "With spin–orbit coupling a gap in r²SCAN is usually too narrow, so it needn't be nearer the real one than the gap without."], "caution": "Some of these results are doubtful; see the notes after them.", "values": {"conductivity_W_per_m_K": null}, "structure": {"cell": {"a": 5.602, "b": 8.443, "c": 7.788, "beta": 95.3}, "sites": [["Tl", "4e", 0.0299, 0.2428, 0.0932], ["H", "4e", 0.4506, 0.6466, 0.693], ["P", "4e", 0.4789, 0.5508, 0.127], ["O", "4e", 0.2184, 0.5407, 0.1604], ["O", "4e", 0.3578, 0.5553, 0.741], ["O", "4e", 0.4075, 0.2146, 0.3706]], "relaxed_in": "r²SCAN", "starting_structure": "a calculated one from the Materials Project"}, "ground_state": {"method": "r²SCAN", "program": "dft", "energy_above_hull_meV_per_atom": 39, "magnetic_order": "none"}, "notes_on_the_results": {"notes": ["The conductivity isn't settled, since the calculation gives its phonons a mean width of 9.9% of their frequencies, which is too wide for the method, whose limit is 8%. That width may be the method's error, since the crystal has stiff bonds, with phonons up to 2771 cm⁻¹, and where such bonds swing, as in a molecular ion, this method can overstate four-phonon scattering. Without four-phonon scattering, whose calculated rates are unsure once they are so high, the mean width would be 6.5%. The fitted force constants give no imaginary phonon.", "The solution itself came to 0.74 W/(m K), as a mean over directions. That and the figures below may be far off, and count as no values. In our tests, crystals that were too anharmonic mostly came out at 0.4 to 0.9 times their measured conductivities, but CuI at 4 times. The force constants were fitted to the forces in 70 randomly displaced supercells, with Born charges found by perturbation theory with r²SCAN.", "By direction, the solution came to 0.50 W/(m K) along a, 1.04 along b and 0.68 along c, and its principal values are 0.48, 0.69 and 1.04. The lowest lies 12° from the normal to b and c.", "The heat capacity is 1.71 MJ/(m³ K). In displacements as large as classical thermal motion's, the cubic forces are 16% of the harmonic ones. The strongest bonds set that figure, which says little of a loosely held atom. Over all the modes, most of which carry little heat, the phonons' widths are on average 9.9% of their frequencies, and would be 6.5% without four-phonon scattering. Four-phonon collisions make 25% of the scattering of those that carry the heat.", "Half of the heat is carried by phonons below 77 cm⁻¹, and nine tenths below 459, in a spectrum that reaches 2771 and whose widest gap runs from 1312 to 2653. Half is carried by free paths of over 1.1 nm, in modes that hold 8.7% of the heat capacity. Half is carried by phonons that are faster than 1.3 km/s, and half by those that live longer than 1.2 ps. These medians follow whichever modes still carry the heat, so more scattering can raise them. Those figures are of the mean over directions. In the worst one, half of the heat is carried by modes that hold 0.76% of the heat capacity, and the carriers' velocities have a median component that way of 0.80 km/s, and their lifetimes a median of 4.0 ps. In the best, those are 4.0%, 1.2 km/s and 0.63 ps.", "By frequency, in steps of 50 cm⁻¹ from zero, the shares of the heat are 46, 6, 4, 4, 4, 7, 7, 3, 8 and 7%, with 4% above 500. By branch, counted from the lowest at each wavevector, the first 6 carry 17, 11, 11, 2, 2 and 2%, and the other 66 together 56%.", "These are the 8 modes with the largest shares of the heat on this mesh of 225 wavevectors, each with its number of equivalent wavevectors, its frequency, speed and lifetime, and their joint share: branch 3 at q = (1/9, 0, 0), ×2, 16 cm⁻¹, 2.1 km/s, 16 ps, 2.8%; branch 3 at q = (0, 0, 1/5), ×2, 19 cm⁻¹, 2.0 km/s, 11 ps, 2.5%; branch 1 at q = (1/9, 1/5, 0), ×4, 12 cm⁻¹, 1.3 km/s, 14 ps, 2.0%; branch 3 at q = (0, 1/5, 0), ×2, 22 cm⁻¹, 2.2 km/s, 7.3 ps, 2.0%; branch 1 at q = (1/9, 1/5, −1/5), ×4, 14 cm⁻¹, 1.3 km/s, 8.6 ps, 1.3%; branch 1 at q = (0, 0, 1/5), ×2, 14 cm⁻¹, 1.4 km/s, 11 ps, 1.2%; branch 2 at q = (0, 0, 1/5), ×2, 14 cm⁻¹, 1.5 km/s, 8.1 ps, 1.1%; branch 1 at q = (0, 1/5, 1/5), ×4, 12 cm⁻¹, 1.1 km/s, 10 ps, 1.0%. The modes nearest Γ also stand for the longer waves that the mesh misses, so their shares, and those of the lowest frequencies, depend on the mesh. The four-phonon rates are sampled at random, so the lifetime and share of a mode that is scattered mostly that way can be far off.", "It would be 19% higher without four-phonon scattering, the same with one isotope of each element, and the same by relaxation times, which treat every collision as resisting the flow. Tunnelling between modes gives 51% of it, or 0.38 W/(m K), which is left out of the shares of the heat above. Our own correction for the longest sound waves, which phono3py's mesh samples poorly, gives 5% of the conductivity. In grains of 100 nm, whose walls scatter every phonon, it is 0.72 W/(m K), or 97% as much. That includes 0.38 W/(m K) of tunnelling, which was calculated again with the walls' scattering added to the modes' widths. Of the heat in those grains, tunnelling aside, half is carried below 97 cm⁻¹ and nine tenths below 461, and the lowest three branches carry 35%. With tunnelling, the conductivity within such a grain is 0.48 W/(m K) along a, 1.02 along b and 0.66 along c. Tunnelling isn't calculated again for the mean values without four-phonon scattering and with one isotope of each element, but is held at 0.38 W/(m K).", "By the fitted force constants, the lowest optical mode at Γ is 26 cm⁻¹, moving the atoms mostly along c, with 99% of its kinetic energy on Tl; and the lowest mode of the waves that double the cell, at q = (0, 1/2, 0), is 23 cm⁻¹, moving the atoms mostly along c, with 97% of its kinetic energy on Tl. Under 40 cm⁻¹ the fit can be off by tens of cm⁻¹, and can hide a weak instability. A mode can be low because its atoms are heavy, so these shares needn't show which atom is held most loosely.", "At 300 K its phonons are strongly damped. Heat then also shifts their frequencies, which is left out, and can change the value by a third or more. The widths and the four-phonon share may be too high, and the conductivity too low, since the crystal has stiff bonds, with phonons up to 2771 cm⁻¹, and where such bonds swing, as in a molecular ion, this method can overstate four-phonon scattering. Hydrogen's zero-point motion is large, and its effect on the force constants is left out. In our test, r²SCAN gave LiH 1.5 times its measured conductivity, and NaH 3 times a pressed pellet's.", "A separate calculation of its harmonic spectrum, by frozen waves, found no imaginary mode at its own wavevectors."]}, "run_times": {"this_property": ["Drawing of randomly displaced supercells: 2 s on 4 vCPUs (AMD EPYC).", "r²SCAN single point, 74 runs: from 8 s (72 atoms, 4 k-points) to 24 s (120 atoms, 6 k-points) on 16 vCPUs (AMD EPYC), summing to 16 min.", "r²SCAN DFPT permittivity and Born charges with their ground state (24 atoms, 24 k-points, further k-points of its own for the field's response): 23 s on 16 vCPUs (AMD EPYC).", "phono3py and FourPhonon, phonon Boltzmann transport with three-phonon scattering and randomly sampled four-phonon processes, after a fit of force constants to given forces (24 atoms, 225 three-phonon q-points): 6.5 min on 16 vCPUs (AMD EPYC).", "Together these used 6.0 vCPU-hours."]}}